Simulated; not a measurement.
{"formula": "Y3ZnIn3Ge2", "space_group": "P-62m", "property": "Bader charges", "method": {"name": "r²SCAN, with Bader's analysis of the density", "program": "our DFT code", "known_error": "In our tests on over 100 crystals, our DFT code's and VASP's mean charges of an element differed by 0.01 e in the median, and by about 0.3 e at most, in perchlorates, where our DFT code's match a calculation with all the electrons."}, "notes": ["A Bader charge is not an oxidation state: in a salt it's usually smaller, and in an alloy it also counts how the atoms share the space.", "Our own script averages the atoms' charges, and gives any maximum of the density on a bond between two like atoms of a non-metal or metalloid to those atoms.", "Electrons between the atoms, as in an electride, count as an atom's unless the density has a maximum there."], "structure": {"cell": {"a": 7.448, "c": 4.205}, "sites": [["Y", "3f", 0.3996, 0, 0], ["Zn", "1a", 0, 0, 0], ["In", "3g", 0.7509, 0, 0.5], ["Ge", "2d", "1/3", "2/3", 0.5]], "relaxed_in": "r²SCAN", "starting_structure": "a calculated one from the Alexandria database"}, "values": {"mean_charges_e": {"Y": 1.56, "Zn": -0.53, "In": -0.36, "Ge": -1.53}, "mean_basin_volumes_Å3": {"Y": 17.2, "Zn": 18.3, "In": 25.1, "Ge": 28.5}}, "ground_state": {"method": "r²SCAN", "program": "our DFT code", "energy_above_hull_meV_per_atom": 79, "magnetic_order": "none"}, "run_times": {"this_property": ["Our DFT code, r²SCAN single point with Bader charges (9 atoms, 588 k-points): 37 s on 4 vCPUs (Intel Xeon)."]}}